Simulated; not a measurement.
{"formula": "Ga2(HPO3)3·4H2O", "space_group": "P2_1", "property": "relaxed structure and formation energy", "method": {"name": "r²SCAN", "program": "dft", "known_error": "On oxides and halides in our tests, it missed measured formation enthalpies by 0.07 eV per atom and volumes by 1% on average. Its competing phases and elements may have used any of our builds. Put on one zero, their energies agreed within 0.13 meV per atom in nine of ten, but about one magnetic run in fifty ended in another state."}, "notes": ["A learned potential took the relaxation's first steps, and DFT finished it. No distortion of lower symmetry was looked for, except any that an order of spins or orbitals brings, so the crystal may be unstable against one.", "The hull is built from a list of measured and predicted phases of these elements, in the same method. Most of those were relaxed by a learned potential and then loosely by DFT, which in a few left the potential's cell as it was.", "The formation energy leaves out zero-point energy, which matters with so much hydrogen.", "A label such as Ga1 counts that element's sites, in the structure's order.", "Our list of phases has no other structure of this formula, so none was compared.", "The gap in r²SCAN is typically 20 to 30% too narrow, by our tests."], "values": {"formation_energy_eV_per_atom": -1.516, "energy_above_hull_meV_per_atom": 3, "cohesive_energy_eV_per_atom": 4.22, "band_gap_eV": 6.25, "gap_is_direct": true, "least_direct_gap_eV": 6.25, "density_g_per_cm3": 2.57, "volume_Å3_per_atom": 10.06, "magnetic_order": "none", "dimensions_of_bonding": 3, "is_polar": true, "nearest_neighbours_Å": {"H–O": 0.98, "H–P": 1.39, "P–O": 1.52, "Ga–O": 1.92}, "neighbours": {"Ga1 and Ga2": "6 O at 1.92 to 2.09 Å [GaO₆ octahedron, angles 84 to 97°]", "H1, H2, H3, H4, H5, H6, H7 and H8": "1 O at 0.98 to 0.99 Å, facing 1 O at 1.75 to 1.97 Å (O–H···O 141 to 175°)", "H9, H10 and H11": "1 P at 1.39 to 1.40 Å", "P1, P2 and P3": "1 H at 1.39 to 1.40 Å and 3 O at 1.52 to 1.54 Å", "O1, O2, O6, O7, O8, O9, O11, O12 and O13": "1 P at 1.52 to 1.54 Å and 1 Ga at 1.92 to 1.96 Å (P–O–Ga 129 to 144°)", "O3, O4 and O10": "2 H at 0.98 to 0.99 Å (108 to 112° apart) and 1 Ga at 2.02 to 2.09 Å", "O5": "2 H at 0.98 Å (105° apart)"}, "lowest_mixture_of_other_formulas": [{"formula": "GaH11P2O12", "space_group": "P2_1/c", "share_of_atoms": 0.399, "formation_energy_eV_per_atom": -1.526, "structure_is_from": "the Materials Project"}, {"formula": "Ga2(HPO3)3", "space_group": "P6_3/m", "share_of_atoms": 0.326, "formation_energy_eV_per_atom": -1.839, "structure_is_from": "the Materials Project"}, {"formula": "GaPO4·2H2O", "space_group": "Pbca", "share_of_atoms": 0.184, "formation_energy_eV_per_atom": -1.695}, {"formula": "H2", "share_of_atoms": 0.092}], "energy_above_that_mixture_meV_per_atom": 3}, "measured": ["Measured at 293 K: a = 7.671 Å, b = 10.034 Å, c = 8.095 Å and β = 111.39° (Morris et al., Nature, 1992; COD 1545646). The relaxed volume is 0.6% larger. In the measured cell, the relaxed fractional coordinates put every atom within 0.18 Å of its measured place.", "Measured: volume 10.00 Å³/atom (293 K, diffraction)."], "structure": {"cell": {"a": 7.648, "b": 10.021, "c": 8.148, "beta": 110.85}, "sites": [["Ga", "2a", 0.0668, 0, 0.0237], ["Ga", "2a", 0.4131, 0.7708, 0.6217], ["H", "2a", 0.0426, 0.7337, 0.4554], ["H", "2a", 0.1055, 0.1603, 0.3684], ["H", "2a", 0.1235, 0.8228, 0.3363], ["H", "2a", 0.1594, 0.5922, 0.2949], ["H", "2a", 0.2337, 0.4513, 0.2478], ["H", "2a", 0.2576, 0.24, 0.5117], ["H", "2a", 0.2655, 0.0274, 0.6011], ["H", "2a", 0.2745, 0.9462, 0.7719], ["H", "2a", 0.3467, 0.6732, 0.0793], ["H", "2a", 0.3857, 0.3115, 0.9259], ["H", "2a", 0.4729, 0.4584, 0.7914], ["P", "2a", 0.2221, 0.7191, 0.9173], ["P", "2a", 0.2548, 0.2762, 1.0019], ["P", "2a", 0.4542, 0.9711, 0.3421], ["O", "2a", 0.0393, 0.6435, 0.8774], ["O", "2a", 0.0856, 0.3661, 0.919], ["O", "2a", 0.1281, 0.5134, 0.22], ["O", "2a", 0.1532, 0.7495, 0.4213], ["O", "2a", 0.1506, 0.1814, 0.4938], ["O", "2a", 0.1999, 0.8698, 0.931], ["O", "2a", 0.2151, 0.1297, 0.9554], ["O", "2a", 0.241, 0.9736, 0.2612], ["O", "2a", 0.3102, 0.6897, 0.7806], ["O", "2a", 0.3274, 0.9528, 0.6784], ["O", "2a", 0.3429, 0.304, 0.1997], ["O", "2a", 0.4655, 0.5964, 0.5526], ["O", "2a", 0.4841, 0.3462, 0.5427]], "relaxed_in": "r²SCAN", "before_relaxation": {"source": "a measured one from the Crystallography Open Database", "space_group": "P2_1", "cell": {"a": 7.671, "b": 10.034, "c": 8.095, "beta": 111.39}, "sites": [["Ga", "2a", 0.0645, 0, 0.0226], ["Ga", "2a", 0.4146, 0.7766, 0.6234], ["H", "2a", 0.0523, 0.7392, 0.4624], ["H", "2a", 0.1081, 0.1623, 0.3614], ["H", "2a", 0.1145, 0.8214, 0.3299], ["H", "2a", 0.1647, 0.5771, 0.301], ["H", "2a", 0.2428, 0.4469, 0.255], ["H", "2a", 0.2653, 0.2396, 0.519], ["H", "2a", 0.2735, 0.032, 0.5995], ["H", "2a", 0.2841, 0.9562, 0.7784], ["H", "2a", 0.3454, 0.6794, 0.0843], ["H", "2a", 0.3821, 0.3098, 0.914], ["H", "2a", 0.4741, 0.4585, 0.7911], ["P", "2a", 0.2189, 0.721, 0.9141], ["P", "2a", 0.2485, 0.2747, 0.9897], ["P", "2a", 0.4556, 0.9809, 0.3439], ["O", "2a", 0.0378, 0.6452, 0.8758], ["O", "2a", 0.0849, 0.3696, 0.9094], ["O", "2a", 0.1256, 0.5117, 0.214], ["O", "2a", 0.1522, 0.7608, 0.4302], ["O", "2a", 0.1586, 0.1847, 0.4925], ["O", "2a", 0.2035, 0.8694, 0.9503], ["O", "2a", 0.2059, 0.13, 0.9432], ["O", "2a", 0.2396, 0.9841, 0.2586], ["O", "2a", 0.3096, 0.6972, 0.7838], ["O", "2a", 0.3249, 0.9554, 0.6776], ["O", "2a", 0.3444, 0.3043, 0.1954], ["O", "2a", 0.4547, 0.5928, 0.5445], ["O", "2a", 0.4861, 0.3516, 0.5391]]}}, "notes_on_the_results": {"notes": ["Through its 6 O, Ga1 shares corners with 5 P. Through its 6 O, Ga2 shares corners with 4 P. Through its 3 O, each P shares corners with 3 Ga.", "The formation energy is relative to α-Ga, H₂ molecules, black P (measured enthalpies usually start from red P or else from white P, which lies higher) and O₂ molecules.", "The relaxed crystal is itself among the listed phases, one from the Materials Project, and the Materials Project or the COD lists a sample in its space group.", "No moments survive from a start with parallel spins.", "The band gap is direct, at Γ. The valence bands are as high at a point near k = (0.03, 0.06, −0.2), to within 0.01 eV. Here k is in the reciprocal axes of the conventional cell."]}, "run_times": {"relaxation_and_ground_state": ["The learned potential PET-MAD, first guess at the structure, which DFT may not use (58 atoms): 22 s on 4 vCPUs (Intel Xeon).", "r²SCAN single point (58 atoms, 20 k-points, spin-polarised): 24 s on 16 vCPUs (AMD EPYC).", "r²SCAN relaxation, 2 runs (58 atoms): 43 s (20 k-points, 9 steps) and 43 s (72 k-points, 2 steps) on 16 vCPUs (AMD EPYC).", "r²SCAN single point with band energies, 2 runs (58 atoms, 20 k-points): 25 s (bands at 20 k-points) and 46 s (bands at 69 k-points) on 16 vCPUs (AMD EPYC).", "Together these used 50 vCPU-minutes."]}}